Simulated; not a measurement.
{"material": "amorphous Si₉₀Mg₁₀ oxynitride with 16% N", "nominal_atomic_percent": {"Mg": 3.62, "N": 10.2, "O": 53.56, "Si": 32.62}, "how_its_cells_were_made": "The learned potential PET-MAD-S 1.6 cooled 6 melts of about 98 atoms (starting temperature 3700 to 4300 K) at 82 to 95 K/ps, with its pressure corrected to DFT's, to 45% of their starting temperature, and then to 300 K in a few ps. VASP, in r²SCAN+rVV10 without spin, then relaxed each glass's atoms and volume at 0 K. Springs kept the hot anions from pairing. So fast a quench leaves more disorder than a real glass has, and the composition may really crystallise or unmix.", "cell": "Number 5 of 6. One cell's values scatter about the glass's.", "atoms_in_the_cell": {"Mg": 4, "N": 10, "O": 53, "Si": 32}, "structure": {"method": "A learned potential's quench, last relaxed in r²SCAN+rVV10 by our DFT code.", "cubic_cell_side_angstrom": 10.999, "positions_angstrom": {"Mg": [[0.6, 7.17, 1.87], [9.92, 9.41, 4.12], [4.91, 0.98, 4.09], [1.34, 4.09, 1.82]], "N": [[7.23, 6.75, 3.47], [3.5, 8.0, 5.11], [3.49, 1.42, 2.66], [4.44, 2.42, 5.48], [8.67, 8.16, 5.67], [0.16, 4.24, 3.5], [2.07, 6.18, 8.29], [7.17, 9.97, 7.54], [8.72, 10.81, 5.18], [8.44, 2.51, 0.68]], "O": [[9.32, 2.12, 3.89], [2.84, 10.77, 9.38], [1.08, 4.56, 6.13], [5.7, 2.58, 1.45], [4.51, 10.55, 5.58], [7.81, 0.56, 9.65], [0.05, 6.47, 10.04], [7.86, 9.27, 2.88], [3.3, 3.74, 1.16], [5.97, 10.62, 1.32], [10.24, 1.36, 10.55], [8.58, 10.93, 1.14], [7.15, 2.28, 5.32], [3.66, 8.19, 9.11], [0.28, 4.25, 8.58], [2.86, 3.61, 7.67], [0.98, 1.71, 4.07], [1.53, 6.33, 4.27], [9.9, 7.74, 2.89], [2.11, 5.88, 1.54], [1.27, 10.89, 2.18], [6.4, 6.43, 6.01], [2.53, 9.62, 7.07], [10.98, 4.02, 0.16], [7.26, 9.03, 10.07], [8.97, 4.94, 10.01], [8.16, 7.49, 0.95], [4.79, 6.05, 8.1], [6.61, 6.45, 10.3], [4.88, 9.53, 3.26], [4.42, 1.71, 8.26], [0.88, 8.66, 0.68], [5.88, 4.05, 6.81], [5.97, 4.35, 4.14], [7.42, 5.46, 8.15], [7.05, 0.76, 3.32], [6.61, 3.92, 10.34], [10.56, 7.23, 7.58], [4.86, 5.68, 2.09], [3.81, 5.9, 10.53], [1.13, 8.72, 9.0], [6.34, 8.81, 5.18], [2.27, 10.68, 4.53], [5.38, 10.7, 9.56], [3.91, 1.55, 10.87], [1.76, 8.48, 3.0], [10.12, 6.0, 5.3], [3.37, 9.61, 1.13], [7.26, 4.64, 1.83], [5.57, 8.14, 0.97], [0.41, 8.39, 5.28], [0.03, 2.32, 1.87], [2.49, 1.17, 6.68]], "Si": [[6.07, 5.54, 7.28], [10.56, 4.94, 9.85], [10.79, 2.63, 3.48], [6.27, 5.36, 2.91], [2.58, 9.35, 8.67], [5.84, 3.29, 5.4], [10.15, 2.64, 0.56], [7.36, 10.65, 2.16], [1.82, 9.46, 1.63], [8.68, 0.96, 10.89], [4.15, 0.72, 9.51], [2.9, 10.77, 6.02], [1.97, 7.87, 4.52], [6.98, 3.38, 0.84], [7.41, 5.18, 9.72], [6.86, 7.84, 0.03], [8.13, 1.25, 4.55], [3.59, 6.56, 9.04], [8.34, 7.71, 2.51], [0.72, 7.21, 8.73], [3.62, 2.32, 6.96], [4.88, 9.44, 1.64], [4.7, 9.05, 4.82], [4.08, 2.25, 1.32], [0.47, 5.21, 4.79], [7.89, 9.73, 6.15], [1.61, 4.62, 7.65], [7.22, 7.39, 5.06], [2.06, 0.77, 3.3], [10.21, 7.44, 6.02], [6.89, 10.3, 9.09], [3.58, 5.41, 1.07]]}}, "density": {"method": "The volume that VASP's r²SCAN+rVV10 gave after the learned potential's quench.", "known_error": "It was 4% from the measured density (root mean square) in 45 oxide glasses and dense films.", "g_per_cm3": 2.48}, "thermal_conductivity": {"method": "Calculated by the harmonic theory of Allen and Feldman, in r²SCAN+rVV10 without spin, by our plane-wave PAW DFT code. That relaxed the cell's atoms again at its volume, to 0.003 eV/Å, and found its force constants by perturbation theory, at 500 eV and Γ. They were interpolated to 4×4×4 wavevectors, with the long-ranged forces of the Born charges. A mode's diffusivity sums its couplings to the others by the heat flux, and we gave that sum's delta function a Gaussian's standard deviation of 1.5 meV, which is four spacings of the lower half of the modes. The modes have Bose–Einstein statistics, and the structure is frozen at every temperature. Anharmonicity, the long free paths of sound waves, any electrons' heat and a film's interfaces are left out.", "known_error": "It usually reads low, and it failed its check on films. For about 55 bulk oxide glasses at room temperature, it gave a median 0.8 of the measured value, and 0.65 to 1.1 for eight in ten. About a quarter of those were measured as diffusivities, which we multiplied by our own heat capacities. For 19 oxide and nitride films the median was 0.8 too, but that range was 0.5 to 1.6, and it predicted the changes between one laboratory's films no better than assuming none. In–Zn and In–Ga–Zn oxides read 0.45 to 0.75, and no oxide of Hf or Zr could be checked. Other temperatures are nearly unchecked, and the cold values can be much lower still, as Si₃N₄'s was at 100 K.", "cautions": ["Some of these results are doubtful; see the notes after them."], "at_300_k_w_per_m_k": 1.08, "along_x_y_and_z_at_300_k_w_per_m_k": [0.931, 1.16, 1.17], "by_temperature_w_per_m_k": {"100 K": 0.529, "150 K": 0.745, "200 K": 0.896, "250 K": 1.0, "300 K": 1.08, "400 K": 1.19, "500 K": 1.26, "600 K": 1.31}, "notes_on_the_results": {"cautions": ["In this cell, some interpolated modes away from Γ are imaginary, and are left out.", "In this cell, halving or doubling the Gaussian changes the value at 100 K by 10%."]}}, "dielectric_response": {"method": "Perturbation theory in r²SCAN+rVV10 by our DFT code, on a shifted 2×2×2 mesh, with the ions' part from the harmonic modes at Γ. One soft mode can dominate that part in a cell.", "known_error": "These weren't themselves checked against measurements. In 356 oxide cells both constants were a median 2% above those of a method in VASP, whose static constant erred by about 25% against measured oxides. That one was 1.6 to 1.8 times too high for five of nine films with much La or Zr, and only 0.4 to 0.6 of the four highest measured constants, those of Nb₂O₅, SrTa₂O₆, LaLuO₃ and a bismuth borate.", "electronic_dielectric_constant": 2.51, "static_dielectric_constant": 5.4, "mean_born_charges_e": {"Mg": 1.99, "N": -2.01, "O": -1.72, "Si": 3.23}}, "run_times": ["r²SCAN+rVV10 relaxation, perturbation theory with a field and Allen–Feldman sums in our DFT code (99 atoms): 359 s on 16 vCPUs (AMD EPYC)."]}